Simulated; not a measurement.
{"formula": "C11H16Cl2N2O2Zn", "space_group": "P-1", "property": "band gap", "method": {"name": "HSE06, without phonons or spin–orbit coupling, but for the values that name the coupling", "program": "dft", "known_error": ""}, "notes": ["Coordinates of k are in the reciprocal axes of the conventional cell."], "values": {"band_gap_eV": 3.5, "gap_type": "indirect, but nearly direct", "valence_top_at": "zone-boundary point k = (0.5, 0, −0.5)", "conduction_bottom_at": "zone-boundary point k = (0, 0.5, −0.5)", "least_direct_gap_eV": 3.52, "least_direct_gap_at": "zone-boundary point k = (0, 0.5, −0.5)", "band_gap_with_spin_orbit_eV": 3.5}, "structure": {"cell": {"a": 7.26, "b": 8.237, "c": 11.378, "alpha": 89.73, "beta": 93.17, "gamma": 108.71}, "sites": [["N", "2i", 0.1431, 0.3345, 0.3088], ["N", "2i", 0.1968, 0.7146, 0.8696], ["H", "2i", 0.0687, 0.8514, 0.6047], ["H", "2i", 0.031, 0.1247, 0.6038], ["H", "2i", 0.0631, 0.6358, 0.8943], ["H", "2i", 0.127, 0.6621, 0.634], ["H", "2i", 0.1036, 0.7033, 0.1467], ["H", "2i", 0.1089, 0.9257, 0.8202], ["H", "2i", 0.1194, 0.3787, 0.7305], ["H", "2i", 0.1422, 0.5277, 0.4206], ["H", "2i", 0.2712, 0.6395, 0.8321], ["H", "2i", 0.2558, 0.8979, 0.0055], ["H", "2i", 0.2862, 0.0582, 0.4884], ["H", "2i", 0.3233, 0.9161, 0.7573], ["H", "2i", 0.361, 0.5676, 0.0364], ["H", "2i", 0.4328, 0.7407, 0.139], ["H", "2i", 0.3753, 0.7537, 0.4867], ["H", "2i", 0.4641, 0.8662, 0.9461], ["Zn", "2i", 0.2832, 0.2325, 0.2004], ["C", "2i", 0.0607, 0.7521, 0.6703], ["C", "2i", 0.1763, 0.8405, 0.7796], ["C", "2i", 0.1816, 0.2075, 0.6095], ["C", "2i", 0.2301, 0.3513, 0.6813], ["C", "2i", 0.2301, 0.4763, 0.3651], ["C", "2i", 0.3181, 0.8022, 0.9751], ["C", "2i", 0.3226, 0.6754, 0.0704], ["C", "2i", 0.3231, 0.1681, 0.5474], ["C", "2i", 0.4231, 0.4639, 0.696], ["C", "2i", 0.4317, 0.5771, 0.3667], ["C", "2i", 0.5126, 0.2752, 0.5604], ["O", "2i", 0.1355, 0.6059, 0.117], ["O", "2i", 0.4595, 0.5981, 0.7654], ["Cl", "2i", 0.1944, 0.227, 0.0089], ["Cl", "2i", 0.2802, 0.9707, 0.2588]], "relaxed_in": "r²SCAN+rVV10", "starting_structure": "a measured one from the Crystallography Open Database"}, "ground_state": {"method": "r²SCAN+rVV10", "program": "dft", "energy_above_hull_meV_per_atom": 166, "band_gap_eV": 2.74, "magnetic_order": "none"}, "notes_on_the_results": {"notes": ["Spin–orbit coupling doesn't change the gap in r²SCAN on this structure, and so is taken not to change HSE06's.", "The remaining notes are on the crystal's structure and ground state.", "Its volume ends 6% smaller than in the measured structure from which it began. The calculation leaves out thermal and zero-point expansion."]}, "run_times": {"this_property": ["HSE06 single point with band energies (68 atoms, 18 k-points, bands at 7 k-points): 51 s on 32 vCPUs (Intel Xeon).", "r²SCAN single point, 2 runs (68 atoms): 6 s (18 k-points) and 43 s (75 k-points) on 16 vCPUs.", "r²SCAN single point with band energies, 3 runs (68 atoms, 18 k-points): from 10 s (bands at 30 k-points) to 18 s (bands at 96 k-points) on 16 vCPUs (AMD EPYC), summing to 40 s.", "r²SCAN+SOC single point with band energies (68 atoms, 18 k-points, with a search for the band edges over many further k-points): 41 s on 16 vCPUs (Intel Xeon).", "Together these used 62 vCPU-minutes.", "Of these, the runs added for a study of the band edges with spin–orbit coupling (methods run: r²SCAN, r²SCAN+SOC) used 35 vCPU-minutes.", "A calculation may also rest on runs that weren't added for it."]}}